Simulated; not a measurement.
{"formula": "Al4SbAs3", "space_group": "P-43m", "property": "infrared spectrum", "method": {"name": "r²SCAN+rVV10, from the harmonic vibrations at Γ and the Born charges, with the response to a field in r²SCAN", "program": "dft", "known_error": "In our tests of r²SCAN on 200 measured infrared and Raman lines of 41 crystals, half of the frequencies were within 1.6% and nine in ten within 7%, soft ones worst, but no intensity was compared with a measurement."}, "notes": ["By symmetry, the optical modes are A1 + E, seen in Raman spectra alone; 4T2, seen in both Raman and infrared spectra; and 2T1, seen in neither.", "The lines are at their harmonic, transverse frequencies. Stability away from Γ wasn't calculated. Intensities are areas, averaged over directions and for a mole of the formula as it's written. A relative one has the largest as 100, and is null where symmetry forbids the line. Only the main shares of the kinetic energy are given. A line with no motion named may still stretch bonds.", "The values leave out spin–orbit coupling.", "The remaining notes are on the crystal's structure and ground state.", "Without spin–orbit coupling, a narrow gap in r²SCAN+rVV10 of a compound of Sb, Te, Hg or Tl can be too wide as well as too narrow.", "With spin–orbit coupling a gap in r²SCAN+rVV10 is usually too narrow, so it needn't be nearer the real one than the gap without."], "values": {"infrared_active_lines": 4, "strongest_line_cm-1": 347, "its_intensity_km_per_mol": 2408, "total_intensity_km_per_mol": 2566, "highest_polar_longitudinal_frequency_cm-1": 381, "lines": [{"frequency_cm-1": 89, "symmetry": "T2", "relative_intensity": 0, "raman_active": true, "kinetic_energy": "Sb 45%, As 33%, Al 22%"}, {"frequency_cm-1": 98, "symmetry": "T1", "relative_intensity": null, "raman_active": false, "kinetic_energy": "As 73%, Al 27%"}, {"frequency_cm-1": 202, "symmetry": "T2", "relative_intensity": 0, "raman_active": true, "kinetic_energy": "As 85%"}, {"frequency_cm-1": 314, "symmetry": "T1", "relative_intensity": null, "raman_active": false, "kinetic_energy": "Al 73%, As 27%", "motion": "stretches Al–As"}, {"frequency_cm-1": 323, "symmetry": "T2", "relative_intensity": 7, "raman_active": true, "kinetic_energy": "Al 77%, As 16%", "motion": "stretches Al–As"}, {"frequency_cm-1": 347, "symmetry": "T2", "relative_intensity": 100, "raman_active": true, "kinetic_energy": "Al 77%, As 17%", "motion": "stretches Al–As and Al–Sb"}, {"frequency_cm-1": 373, "symmetry": "E", "relative_intensity": null, "raman_active": true, "kinetic_energy": "Al 100%", "motion": "stretches Al–As"}, {"frequency_cm-1": 395, "symmetry": "A1", "relative_intensity": null, "raman_active": true, "kinetic_energy": "Al 100%", "motion": "stretches Al–Sb"}]}, "structure": {"cell": {"a": 5.79}, "sites": [["Al", "4e", 0.2591, 0.2591, 0.2591], ["Sb", "1a", 0, 0, 0], ["As", "3c", 0, 0.5, 0.5]], "relaxed_in": "r²SCAN+rVV10", "starting_structure": "an ordered model of a disordered alloy, made by putting other elements into a structure from the Materials Project or the Crystallography Open Database and relaxing it with the learned potential PET-OMat"}, "ground_state": {"method": "r²SCAN+rVV10", "program": "dft", "energy_above_hull_meV_per_atom": 30, "magnetic_order": "none"}, "notes_on_the_results": {"notes": ["The Born charges, as means over directions and each element's atoms, are 2.10 for Al, −1.78 for Sb and −2.21 for As. A flat surface's strongest phonon polariton, at which the permittivity is −1, lies at 378 cm⁻¹."]}, "run_times": {"this_property": ["r²SCAN+rVV10 finite-difference Γ-point phonons with their ground state (8 atoms, 108 k-points): 20 s on 16 vCPUs (AMD EPYC).", "r²SCAN DFPT permittivity and Born charges with their ground state (8 atoms, 108 k-points, 500-point k-mesh for the density and further k-points of its own for the field's response): 38 s on 4 vCPUs (AMD EPYC).", "Together these used 7.9 vCPU-minutes."]}}